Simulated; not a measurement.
{"material": "anatase TiO₂ with 2 Ga for Ti and 1 O vacancy in 8 formula units, in the lowest arrangement found, stress-free", "wanted": "its permittivity, soft modes and gap, as a capacitor's dielectric", "series": ["anatase TiO₂ with 2 M for Ti and 1 O vacancy in 8 formula units, in the lowest arrangement found, stress-free: M changes", "anatase TiO₂ with n times 2 Ga for Ti and 1 O vacancy, in the lowest arrangement found, stress-free: the share changes", "anatase TiO₂ with 2 Ga for Ti in 8 formula units, made neutral, in the lowest arrangement found, stress-free: what makes it neutral changes"], "method": "Plane-wave PAW DFT in VASP 6.6.1 (a patched build, r10), at 0 K and without spin, in a neutral periodic cell, Ti₆Ga₂O₁₅. It has a cutoff of 600 eV, mostly the GW potentials, a correction for Pulay stress, and 8 k-points, moved a quarter of a step off Γ. The learned potential PET-MAD relaxed all 13 distinct arrangements of the added and missing atoms. It then searched for distortions from 215 shaken starts, and PBEsol relaxed its lowest 3 minima and went on from the lowest. The arrangements had two searches, of which the second and longer favoured symmetric ones, and replaced the first only if PBEsol put it 3 meV per formula unit lower. Each functional relaxed the atoms and the lattice itself, and went on downhill wherever a vibration at Γ was unstable, alone or with a strain, whose stiffness was taken from the learned potential. So only distortions with this cell's period were tried. Force constants are by central differences: along all 66 directions in PBEsol, and along the soft and polar ones (18 in r²SCAN+rVV10 and 17 in the LDA) in the others, with PBEsol's between the rest. Optical permittivities and Born charges are by perturbation theory, which VASP doesn't have for meta-GGAs. So each permittivity that is labelled r²SCAN+rVV10 has that functional's structure and forces, but PBEsol's optical part and Born charges on that structure. For fields of 1 MV/cm, the atoms are relaxed at fixed strain under the field's forces on their zero-field Born charges, with the symmetry that the field leaves. Gaps are on a finer mesh through Γ. A hybrid's is for the r²SCAN+rVV10 structure, as PBEsol's gap there plus the hybrid's change from it on a coarse mesh. The dielectric-dependent hybrid is PBE0 with its share of exact exchange set to 1 over PBEsol's mean optical permittivity there. In r²SCAN+rVV10 the force on an atom of Ga has a numerical ripple as it crosses the real-space grid. That was measured by sliding the whole crystal rigidly, at one k-point, and taken off the force constants, though some of it remains in the structure and in the values in a field. ", "definitions": "Permittivities are relative and at fixed strain, for one domain with classical ions at 0 K, and have no part from moving walls, hopping defects or carriers. a, b and c are the conventional axes of the ideal anatase structure, as this cell deforms them. Where it shears them, values along a, b and c are along the three perpendicular directions that lie nearest to them. A mean is a third of the trace. A numerical range is for every force constant being 0.1 eV/Å² stiffer or softer, and a permittivity is given as over a value where a direction that carries a dipole is too flat to resolve. The permittivity between two fields is the change in electric displacement over the change in field, each applied to the relaxed cell. An axis's soft mode is the lowest transverse vibration that gives at least a tenth of the ions' permittivity along it, or else the one that gives most. Where several give about a tenth, a slight change in the forces can change which that is. A negative frequency is an imaginary one. A polar distortion is one that allows a polarisation which the ions on their ideal sites wouldn't, and may be only a dopant's off-centring. Shifts are from the nearest ideal sites, less the anions' mean shift. Their polarisation has no part from the electrons, and includes that of the atoms that move around a dopant or vacancy, which isn't ferroelectricity. Space groups hold within 0.012 Å, and coordinations are Hoppe's effective ones. A cell's framework is the bonds of the cations on Ti's sites, up to 1.3 times each one's mean length. The cell counts as its phase while it keeps most of the ideal framework's bonds, gains few others, and keeps roughly its shape, so it may be tilted, distorted, or rebuilt around a dopant.", "known_errors": ["Against measurements, where the first method is judged by marks that were set beforehand. In these checks alone, a cell with any polar distortion counts as having a 1/ε of 0, since none of the measured crystals is ferroelectric.", "1/ε of rutile, anatase, SnO₂ and GeO₂ at room temperature, in r²SCAN+rVV10, PBEsol and the LDA: 7 values are off by a mean 27%, 31% and 21%, or with signs −23%, −31% and −19% (mark 20%). That misses.", "1/ε of rutile, titanates and BaZrO₃ under 50 K, in r²SCAN+rVV10, PBEsol and the LDA: 6 values are off by a mean 32%, 49% and 31%, or with signs −27%, −49% and −2.7% (mark 20%). That misses.", "1/ε between undoped oxides or their axes, in r²SCAN+rVV10, PBEsol and the LDA: 20 changes are off by 23%, 24% and 26% of their mean size (mark 50%); the sign is right in 20, 20 and 20 of 20 (mark 80%). That passes. Scored again afterwards, with each polar cell's own permittivity: 20 changes are off by 24%, 26% and 26% of their mean size; the sign is right in 20, 19 and 20 of 20.", "1/ε with doping or alloying, in rutile, perovskites and MgO, where Al in rutile has only a sign, in r²SCAN+rVV10, PBEsol and the LDA: 7 changes are off by 132%, 122% and 136% of their mean size (mark 50%); the sign is right in 8, 5 and 7 of 10 (mark 80%). That misses. Scored again afterwards, with each polar cell's own permittivity: 7 changes are off by 62%, 72% and 63% of their mean size; the sign is right in 8, 6 and 7 of 10.", "SrTiO₃'s permittivity between ±1 MV/cm at room temperature, from a fit that is probably extrapolated, and which of two directions in rutile a field lowers more, in r²SCAN+rVV10, PBEsol and the LDA: 1 value is off by 39%, 54% and 17%, or with signs 39%, 54% and 17% (mark 30%); the sign is right in 1, 1 and 1 of 1 (mark 100%). That misses.", "Undoped oxides' soft modes at room temperature, in r²SCAN+rVV10, PBEsol and the LDA: 11 values are off by a mean 17%, 27% and 15%, or with signs −14%, −27% and −9% (mark 15%). That misses.", "Undoped oxides' lattice constants at room temperature, in r²SCAN+rVV10, PBEsol and the LDA: 12 values are off by a mean 0.2%, 0.3% and 1.2%, or with signs −0.2%, −0.3% and −1.2% (mark 0.5%). That passes.", "Undoped oxides' optical permittivity, which for the first method is PBEsol's on its structure, in r²SCAN+rVV10, PBEsol and the LDA: 7 values are off by a mean 15%, 16% and 15%, or with signs 15%, 16% and 15% (mark 10%). That misses.", "Undoped oxides' gaps, mostly optical ones, in HSE06, the dielectric-dependent hybrid, r²SCAN+rVV10, PBEsol and the LDA: 18 values are off by a mean 8%, 6%, 29%, 42% and 40%, or with signs −2.6%, 3.0%, −29%, −42% and −40% (mark 10%); 11 changes are off by 38%, 20%, 38%, 48% and 43% of their mean size (mark 50%); the sign is right in 10, 11, 10, 9 and 10 of 11 (mark 80%). That passes.", "A ferroelectric cell's permittivity is that of one frozen domain. So a dopant or strain that makes it more polar can lower it here, and yet raise it at room temperature, by bringing the Curie point nearer. No such permittivity has a check against measurements.", "A finer k-mesh moved a soft mode's force constant by up to 0.1 eV/Å² in rutile, anatase and SrTiO₃, which is about 3% of a permittivity of 100, and 30% of one of 1,000. Equivalent axes can differ by as much. Four cases were repeated whole on finer meshes, which moved their gaps by under 1%.", "In the first 63 repeats in Quantum ESPRESSO, with other potentials, PBEsol's 1/ε differed by a median 3%. Soft crystals differed more: KTaO₃'s permittivity was about 330 here and 2,500 there, and BaO's 109 and 75.", "A doped cell is one arrangement, and not an average over them. So the arrangement, and the cell's shape, can decide the sign of a change, and of a trend with the share.", "The learned potential slightly favours polar forms. Of the first 135 cells that were searched again from another seed, two ended lower, by 1 and 4 meV per formula unit. "], "doubts": ["Some of these results are doubtful; see the notes after them."], "static_permittivity_along_a_b_c": {"r²SCAN+rVV10": [20.7, 24.3, 18.0], "PBEsol": [24.1, 37.1, 18.5], "LDA": [20.6, 24.7, 17.5]}, "mean_static_permittivity": {"r²SCAN+rVV10": 21.0, "PBEsol": 26.5, "LDA": 20.9}, "principal_static_permittivities": {"r²SCAN+rVV10": [17.3, 20.7, 24.9], "PBEsol": [18.4, 24.1, 37.2], "LDA": [16.7, 20.6, 25.5]}, "optical_permittivity_along_a_b_c": {"PBEsol on the r²SCAN+rVV10 structure": [5.7, 5.12, 5.29], "PBEsol": [5.75, 5.08, 5.27], "LDA": [5.73, 5.14, 5.3]}, "along b (the most polarisable axis in PBEsol)": {"static_permittivity's_numerical_range": {"r²SCAN+rVV10": [24.0, 24.6], "PBEsol": [36.1, 38.4], "LDA": [24.4, 25.0]}, "permittivity_between_fields_of_±1_MV_per_cm": {"r²SCAN+rVV10": 24.3, "PBEsol": 36.5, "LDA": 24.7}, "polarisation_gained_in_each_field_uC_per_cm2": {"r²SCAN+rVV10": [2.06, 2.06], "PBEsol": [3.14, 3.14], "LDA": [2.09, 2.09]}, "energy_stored_in_each_field_J_per_cm3": {"r²SCAN+rVV10": [1.03, 1.03], "PBEsol": [1.55, 1.55], "LDA": [1.03, 1.03]}}, "soft_mode_along_a_b_c_per_cm": {"r²SCAN+rVV10": [301, 212, 316], "PBEsol": [290, 59, 302], "LDA": [299, 203, 321]}, "its_share_of_the_ions'_permittivity": {"r²SCAN+rVV10": [0.12, 0.11, 0.17], "PBEsol": [0.26, 0.11, 0.23], "LDA": [0.26, 0.1, 0.15]}, "the_cell's_lowest_and_highest_optical_vibration_per_cm": {"PBEsol": [59, 918]}, "gap_eV": {"r²SCAN+rVV10": 3.03, "PBEsol": 2.52, "LDA": 2.58, "HSE06": 4.24, "dielectric-dependent hybrid": 4.37}, "dielectric-dependent_hybrid's_share_of_exact_exchange": 0.186, "space_group": {"r²SCAN+rVV10": "C2/m", "PBEsol": "C2/m", "LDA": "C2/m"}, "a_b_c_A": {"r²SCAN+rVV10": [3.59, 3.835, 10.115], "PBEsol": [3.629, 3.863, 10.027], "LDA": [3.574, 3.809, 10.017]}, "angles_deg": {"r²SCAN+rVV10": [84.5, 90.0, 90.0], "PBEsol": [86.2, 90.0, 90.0], "LDA": [84.9, 90.0, 90.0]}, "volume_per_formula_unit_A3": {"r²SCAN+rVV10": 34.65, "PBEsol": 35.07, "LDA": 33.95}, "mean_polar_shift_of_Ti_along_a_b_c_A": {"r²SCAN+rVV10": [0.0, 0.0, 0.0], "PBEsol": [0.0, 0.0, 0.0], "LDA": [0.0, 0.0, 0.0]}, "what_explains_them_in_r²SCAN+rVV10": {"by_element": {"Ga": {"mean_bond_A": 1.904, "shortest_bond_A": 1.852, "coordination": 4.7, "largest_shift_A": 0.3, "mean_PBEsol_born_charge_along_a_b_c_e": [3.7, 2.82, 4.03]}, "Ti": {"mean_bond_A": 1.919, "shortest_bond_A": 1.783, "coordination": 5.4, "largest_shift_A": 0.35, "mean_PBEsol_born_charge_along_a_b_c_e": [5.89, 5.3, 5.05]}, "O": {"largest_shift_A": 1.24, "mean_PBEsol_born_charge_along_a_b_c_e": [-2.85, -2.5, -2.56]}}, "framework's_bonds": {"ideal": 45, "lost": 1, "new": 0}, "cations_on_the_sites_beside_each_anion_vacancy": ["Ga Ti Ti"], "valence_edge": {"over_the_mean_potential_at_the_oxygen_cores_eV": 122.24, "elements'_shares": {"O": 0.96}}, "conduction_edge": {"over_the_mean_potential_at_the_oxygen_cores_eV": 125.27, "elements'_shares": {"Ti": 0.96}}}, "changes": {"from": "anatase TiO₂, stress-free", "1000 over the mean static permittivity": {"r²SCAN+rVV10": 26.6, "PBEsol": 18.4, "LDA": 25.4, "methods_agree_on_the_sign": "yes"}, "the permittivity between fields of ±1 MV/cm along the most polarisable axis": {"r²SCAN+rVV10": -33.0, "PBEsol": -26.1, "LDA": -28.4, "methods_agree_on_the_sign": "yes"}, "the gap, in eV": {"r²SCAN+rVV10": 0.48, "PBEsol": 0.38, "LDA": 0.47, "HSE06": 0.55, "dielectric-dependent hybrid": 0.87, "methods_agree_on_the_sign": "yes"}}, "second_code": {"method": "PBEsol in Quantum ESPRESSO 7.5, with PseudoDojo's norm-conserving potentials at 100 Ry, on VASP's PBEsol structure and k-points. It has its own optical permittivity, Born charges and forces, with the ions free only along VASP's responses to fields. A negative inverse means that this structure is unstable there.", "1000_over_each_principal_static_permittivity": {"VASP": [26.9, 41.5, 54.5], "Quantum ESPRESSO": [27.5, 42.3, 54.2]}, "mean_optical_permittivity": {"VASP": 5.37, "Quantum ESPRESSO": 5.32}, "its_pressure_less_VASP's_GPa": -0.5}, "r²SCAN+rVV10_structure": {"cell_A": [[3.59, 3.83, 0.189], [3.59, -3.831, -0.189], [0.0, -0.475, -10.104]], "fractional_positions": {"Ga": "0.9803 0.5197 0.5033; 0.7806 0.7194 0.2395", "Ti": "0.5428 0.9572 0.5099; 0.2181 0.2819 0.2329; 0.0157 0.9788 0.9892; 0.2397 0.7549 0.7535; 0.7451 0.2603 0.7535; 0.5212 0.4843 0.9892", "O": "0.0164 0.4836 0.3145; 0.9373 0.5627 0.7051; 0.0129 0.0253 0.7982; 0.3804 0.1196 0.3714; 0.2795 0.2205 0.0477; 0.4814 0.0186 0.6951; 0.9537 0.0244 0.1872; 0.2853 0.6928 0.5556; 0.2862 0.7521 0.9446; 0.4747 0.4871 0.7982; 0.8072 0.2147 0.5556; 0.8236 0.6764 0.0377; 0.7445 0.7555 0.4283; 0.7479 0.2138 0.9446; 0.4756 0.5463 0.1872"}}, "notes_on_the_results": {"doubts": ["From some starts the learned potential relaxed the anatase cell into another structure, which it put about 9 meV per formula unit lower, so that cell is probably only metastable."]}, "run_times": ["a search with the learned potential PET-MAD (23 atoms): 128 s on 16 vCPUs (AMD EPYC).", "a search with the learned potential PET-MAD (23 atoms): 287 s on 32 vCPUs (AMD EPYC).", "PBEsol permittivity and Born charges by perturbation theory in Quantum ESPRESSO (23 atoms): 1,135 s on 16 vCPUs (Intel Xeon).", "PBEsol forces on displaced atoms in Quantum ESPRESSO, 3 runs (23 atoms): 283 to 295 s each on 16 vCPUs (AMD EPYC, Intel Xeon).", "a relaxation with the learned potential PET-MAD (23 atoms): 46 s on 8 vCPUs (Intel Xeon)."]}